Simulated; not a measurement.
{"formula": "WS2", "space_group": "P6_3/mmc", "property": "point defect", "of": {"defect": "Sn on S's site"}, "method": {"name": "r²SCAN+rVV10 supercell at one k-point, searched from several starting structures in PBEsol, corrected for its size, and set against HSE06's band edges, with the energies of the states that are stable or nearly so from a larger supercell of 114 atoms", "program": "VASP 6.6.1, with our DFT code for the band edges and the permittivity, and pydefect 0.10.1 for the correction", "known_error": "This sort of defect wasn't checked systematically, but donors' levels deeper than 0.1 eV were 0.4 eV from measured ones on average, and anion vacancies' 0.6 eV; formation energies were 0.5 eV off for Schottky and Frenkel pairs, nearly all in halides, and a like calculation of neutral oxygen vacancies was 0.8 eV off; those tests had no larger supercell."}, "notes": ["Charges from +2 to −2 were calculated, in a supercell of 54 atoms whose images lie 9.5 Å apart. There, at one mean-value k-point, away from Γ, VASP relaxed 18 defect structures with PBEsol, and then, with r²SCAN+rVV10, the best at each charge that the defect held. A relaxation stops, often at its first step in the second functional, once it is predicted to gain under 4 meV more in the first or 8 meV in the second, and that gain is counted. One that runs out of steps may have up to 50 meV left. The size correction (after Kumagai and Oba) uses a static permittivity of 5.4 to 13.3 by axis.", "The remaining notes are on the crystal's structure and ground state.", "The gap in r²SCAN+rVV10 is typically 20 to 30% too narrow, by our tests."], "caution": "Some of these results are doubtful; see the notes after them.", "structure": {"cell": {"a": 3.17, "c": 12.492}, "sites": [["W", "2c", "1/3", "2/3", 0.25], ["S", "4f", "1/3", "2/3", 0.6249]], "relaxed_in": "r²SCAN+rVV10", "starting_structure": "a measured one from the Crystallography Open Database"}, "values": {"host_band_gap_eV": 1.58, "stable_charges": [1, 0, -1, -2], "transition_levels": [{"charges": "+1/0", "above_valence_band_eV": 0.06, "below_conduction_band_eV": 1.52}, {"charges": "0/-1", "above_valence_band_eV": 0.65, "below_conduction_band_eV": 0.93}, {"charges": "-1/-2", "above_valence_band_eV": 1.13, "below_conduction_band_eV": 0.45}], "formation_energy_with_fermi_level_at_valence_band_top_eV": {"+2": 2.56, "+1": 2.32, "0": 2.38, "-1": 3.03, "-2": 4.16}, "formation_energy_with_fermi_level_in_mid_gap_eV": 2.24, "growth_for_these_energies": {"favours_the_defect": "most", "chemical_potentials_from_elements_at_0_K_eV": {"Sn": 0.0, "S": -1.38}, "in_equilibrium_with": ["elemental Sn", "elemental W"]}, "unpaired_electrons": {"+1": 1, "0": null, "-1": 1, "-2": 0}, "capture_of_a_carrier": {"charge_before": 0, "captures": "electron", "zero_phonon_line_eV": 0.93, "relaxation_energy_eV": 0.16, "mean_phonon_energy_meV": 21, "huang_rhys_factor": 7.4, "classical_barrier_to_nonradiative_capture_eV": 0.95, "emission_peak_if_radiative_eV": 0.77, "emission_width_at_300_K_eV": 0.22}}, "ground_state": {"method": "r²SCAN+rVV10", "program": "our DFT code", "energy_above_hull_meV_per_atom": 0, "magnetic_order": "none"}, "notes_on_the_results": {"notes": ["Aligned by the mean electrostatic potential, HSE06's valence-band top lies 0.23 eV below r²SCAN+rVV10's, and its conduction-band bottom 0.20 eV above r²SCAN+rVV10's, whose gap is 1.15 eV with the supercell's settings. These values leave out spin–orbit coupling, which narrows the ground state's gap by 0.05 eV. Unless it is said below, a deep level stays put while those edges move, so its depth changes by that edge's shift.", "With r²SCAN+rVV10, VASP also relaxed the states that are stable or nearly so in a larger supercell, of 114 atoms whose images lie 13.8 Å apart, and corrected them likewise. That changed their energies by +0.12 eV at +2, +0.04 eV at +1, 0.00 eV at 0, −0.02 eV at −1 and −0.05 eV at −2. The results include those changes, while the structures, the relaxation that follows a capture and any other state's energy are the first cell's. Counting from the valence-band top, the first cell alone gave (+1/0) at 0.10 eV; (0/−1) at 0.67 eV; (−1/−2) at 1.16 eV.", "At a charge of −2, it has 3 W at 2.79 Å and 9 S at 3.20 to 3.22 Å, where S had 3 W at 2.41 Å and 6 S at 3.17 Å, and lies 0.5 Å off the site. At a charge of −1, with one unpaired electron and 71% of the atoms' spin on two W and one Sn, it has 3 W at 2.83 to 2.86 Å and 9 S at 3.17 to 3.23 Å, where S had 3 W at 2.41 Å and 6 S at 3.17 Å, and lies 0.5 Å off the site. At a charge of 0, with two unpaired electrons and 77% of the atoms' spin on three W and one Sn, it has 3 W at 2.91 to 2.95 Å and 9 S at 3.12 to 3.23 Å, where S had 3 W at 2.41 Å and 6 S at 3.17 Å, and lies 0.6 Å off the site. At a charge of +1, with one unpaired electron and 57% of the atoms' spin on two W, it has 3 W at 3.01 to 3.08 Å and 9 S at 3.01 to 3.28 Å, where S had 3 W at 2.41 Å and 6 S at 3.17 Å, and lies 0.8 Å off the site.", "At a charge of 0 the defect can capture an electron from the conduction-band bottom, which frees 0.93 eV. The atoms then move, by 2.1 amu^½ Å in mass-weighted distance, and give 0.16 eV to phonons, so the emission peaks at 0.77 eV. By the forces that set off that motion, the phonons' mean energy is 21 meV, and so the Huang–Rhys factor is 7.4. That makes the band 0.13 eV wide at half its height in the cold, and 0.22 eV at 300 K. The two states' parabolas cross 0.95 eV up, which is the classical barrier to capture without light. Any error in HSE06's gap passes into these energies. Stiff modes rule the phonons' mean energy, so the Huang–Rhys factor is a lower bound. In our tests in GaN, this method's emission peaks were 0.15 to 0.9 eV too low.", "The spin isn't settled, since in the first supercell, with no unpaired electrons the charge of 0 lies only about 0.10 eV higher than with two.", "These further numbers aren't settled. At a charge of −1 the search for a trapped hole found one that is bound by 1.03 eV, but only 23% of it lies on its leading atom. The distortion that traps the hole costs 0.12 eV, so that its light would peak at 0.44 eV.", "The supercell's shape and volume were held, and the strain around this Sn reaches its images, so the formation energies may be too high or too low.", "At a charge of +2, where it isn't stable, the last carriers may be the band's own, which only so small a cell holds near the defect. The level (+1/0) lies inside r²SCAN's own valence band, and would leave the gap if it moved with that edge to HSE06's. The level (+1/0) lies so near the valence-band top that the charge +1 may not be stable. Each charge's spin was chosen at a k-point that splits degenerate levels, and in PBEsol unless another came close there, so a higher one may be the true one. Only the nearest neighbours are listed, so longer bonds may be left out.", "The functionals r²SCAN+rVV10, HSE06 and DD-RSH-CAM agree that this defect can turn positive (a donor level) or negative (an acceptor level), and that it is stable at a charge of +1, 0, −1 and −2. A level counts here however deep it is, and needn't dope the crystal. Of the levels that can be compared, (+1/0) differs most: r²SCAN+rVV10, HSE06 and DD-RSH-CAM put it 4%, 0% and 4% of the way up their gaps, and differ by 4% of the gap. These results aren't independent: each hybrid starts from r²SCAN+rVV10's structures and spins and tries no other charge, and r²SCAN+rVV10 takes HSE06's band edges.", "Across a series of dopants on S's site in this crystal, r²SCAN+rVV10 and HSE06 agree on the trend of the levels that both give as values. Among 6 dopants, 13 pairs of those levels have the same charges and lie at least 5% of the gap apart in some functional, and both put 13 of these pairs in the same order. That leaves out any level that one of them doesn't settle, on which they may agree less. On whether a dopant can turn positive, negative, both or neither anywhere in the gap, they agree for 9 of the 9 whose stable charges both give. DD-RSH-CAM has too few of those levels to be compared."]}, "run_times": {"this_property": ["Our DFT code, r²SCAN single point, 2 runs (6 atoms): 5 s (98 k-points) and 5 s (432 k-points) on 4 vCPUs (AMD EPYC).", "Our DFT code, r²SCAN single point with band energies, 4 runs (6 atoms): from 4 s (98 k-points, bands at 7 k-points) to 5 s (98 k-points, bands at 21 k-points) on 4 vCPUs (AMD EPYC), summing to 18 s.", "Our DFT code, HSE06 single point with band energies (6 atoms, 243 k-points, bands at 4 k-points): 33 s on 16 vCPUs (AMD EPYC).", "Our DFT code, r²SCAN DFPT Γ-point phonons, permittivity and Born charges with their ground state (6 atoms, 243 k-points, further k-points of its own for the field's response): 18 s on 16 vCPUs (AMD EPYC).", "pydefect, finite-size charge corrections, 27 runs: 1 to 3 s each on 4 vCPUs (AMD EPYC), summing to 61 s.", "Its runs, timed or not, include those on the perfect crystal, and any on an element, but not those behind its hull of competing phases."]}}